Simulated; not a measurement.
{"series": "Mo adatoms on metals' bcc (100) faces", "what_changes": "the substrate's metal", "about": "These values are gathered from the members' own records, and the series may have further members that aren't given here. A pair of members is compared in the methods that have both. The methods disagree on it if two put it in opposite orders, each by more than any stated margin, and it's otherwise too close to tell if one is within that margin. Signs are counted likewise. A percentage is null where the mean size is within the margin. Agreement between methods doesn't show that they're right.", "quantities": [{"quantity": "barrier for hopping, in the easiest direction, in eV", "methods_and_checks": ["Plane-wave PAW in the DFT code. Sites and paths were searched on a learned potential that was corrected to each member's first method, and were converged in every semilocal one, while any hybrid's values are single points. A barrier for hopping is the highest saddle on the lowest route that was found from the adatom's lowest site to a copy of it, less that site's energy. On flat faces, mostly of metals, r²SCAN+rVV10's barriers have a median error of 26% against 87 measurements, which misses our mark of 20%."], "members": [{"member": "Fe(100)", "RPBE": 0.24, "r²SCAN+rVV10": 0.404}, {"member": "Nb(100)", "note": "Its own record lists a doubt.", "r²SCAN+rVV10": 1.215, "PBEsol": 1.233, "RPBE": 1.234}, {"member": "Mo(100)", "note": "Its own record lists a doubt.", "PBEsol": 1.322, "r²SCAN+rVV10": 1.264, "RPBE": 1.335}, {"member": "Ta(100)", "r²SCAN+rVV10": 1.319, "PBEsol": 1.402, "RPBE": 1.381}, {"member": "W(100)", "note": "Its own record lists a doubt.", "r²SCAN+rVV10": 1.84, "PBEsol": 1.803, "RPBE": 1.839}], "agreement": {"margin": 0.02, "r²SCAN+rVV10 against RPBE": {"on_each_member's_sign": {"agree": 5, "disagree": 0}, "on_each_pair's_order": {"agree": 10, "disagree": 0}, "mean_difference": 0.0026, "mean_absolute_difference_as_percent_of_the_mean_size": 5.3, "mean_absolute_difference_in_changes_between_members_as_percent_of_their_mean_size": 15.9}, "PBEsol against RPBE": {"on_each_member's_sign": {"agree": 4, "disagree": 0}, "on_each_pair's_order": {"agree": 6, "disagree": 0}, "mean_difference": -0.00725, "mean_absolute_difference_as_percent_of_the_mean_size": 1.2, "mean_absolute_difference_in_changes_between_members_as_percent_of_their_mean_size": 9.8}}}, {"quantity": "barrier for exchange with a surface atom, in eV", "methods_and_checks": ["Plane-wave PAW in the DFT code. Sites and paths were searched on a learned potential that was corrected to each member's first method, and were converged in every semilocal one, while any hybrid's values are single points. In an exchange the adatom takes a surface atom's place, and that atom becomes the adatom. On flat faces, mostly of metals, r²SCAN+rVV10's barriers have a median error of 26% against 87 measurements, which misses our mark of 20%."], "members": [{"member": "Fe(100)", "RPBE": 0.517, "r²SCAN+rVV10": 0.739}, {"member": "Mo(100)", "note": "Its own record lists a doubt.", "PBEsol": 1.539, "r²SCAN+rVV10": 1.541, "RPBE": 1.562}, {"member": "W(100)", "note": "Its own record lists a doubt.", "r²SCAN+rVV10": 2.359, "PBEsol": 2.072, "RPBE": 2.186}], "agreement": {"margin": 0.02, "r²SCAN+rVV10 against RPBE": {"on_each_member's_sign": {"agree": 3, "disagree": 0}, "on_each_pair's_order": {"agree": 3, "disagree": 0}, "mean_difference": 0.125, "mean_absolute_difference_as_percent_of_the_mean_size": 9.8, "mean_absolute_difference_in_changes_between_members_as_percent_of_their_mean_size": 14.6}, "PBEsol against RPBE": {"on_each_member's_sign": {"agree": 2, "disagree": 0}, "on_each_pair's_order": {"agree": 1, "disagree": 0}, "mean_difference": -0.0685, "mean_absolute_difference_as_percent_of_the_mean_size": 3.7, "mean_absolute_difference_in_changes_between_members_as_percent_of_their_mean_size": 14.6}}}, {"quantity": "adsorption energy, in eV", "methods_and_checks": ["Plane-wave PAW in the DFT code. Sites and paths were searched on a learned potential that was corrected to each member's first method, and were converged in every semilocal one, while any hybrid's values are single points. An adsorption energy is from the clean slab and the free atom, and is negative where the atom binds. Against 26 measured adsorption energies of metal atoms, nearly all on metals, r²SCAN+rVV10's median error is 26% (0.53 eV; always guessing the measured median gives 15%), and it binds too strongly in 21. That misses our mark of 10%."], "members": [{"member": "Fe(100)", "RPBE": -3.968, "r²SCAN+rVV10": -3.667}, {"member": "Nb(100)", "note": "Its own record lists a doubt.", "r²SCAN+rVV10": -5.749, "PBEsol": -6.966, "RPBE": -5.593}, {"member": "Mo(100)", "note": "Its own record lists a doubt.", "PBEsol": -6.942, "r²SCAN+rVV10": -5.583, "RPBE": -5.5}, {"member": "Ta(100)", "r²SCAN+rVV10": -5.683, "PBEsol": -6.86, "RPBE": -5.508}, {"member": "W(100)", "note": "Its own record lists a doubt.", "r²SCAN+rVV10": -6.028, "PBEsol": -7.187, "RPBE": -5.781}], "agreement": {"margin": 0.02, "all methods": {"on_each_member's_sign": {"agree": 5, "disagree": 0}, "on_each_pair's_order": {"agree": 9, "disagree": 1}}, "r²SCAN+rVV10 against RPBE": {"on_each_member's_sign": {"agree": 5, "disagree": 0}, "on_each_pair's_order": {"agree": 9, "disagree": 0, "too_close_to_tell": 1}, "mean_difference": -0.072, "mean_absolute_difference_as_percent_of_the_mean_size": 3.7, "mean_absolute_difference_in_changes_between_members_as_percent_of_their_mean_size": 31.9}, "PBEsol against RPBE": {"on_each_member's_sign": {"agree": 4, "disagree": 0}, "on_each_pair's_order": {"agree": 5, "disagree": 0, "too_close_to_tell": 1}, "mean_difference": -1.39, "mean_absolute_difference_as_percent_of_the_mean_size": 24.9, "mean_absolute_difference_in_changes_between_members_as_percent_of_their_mean_size": 32.7}}}]}